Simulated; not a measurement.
{"formula": "Rb2CuZnF6", "space_group": "Pmmm", "property": "electric field gradients and quadrupole couplings", "method": {"name": "r²SCAN+U (U = 3 eV on Cu)", "program": "dft", "known_error": "In our tests on 74 crystals, none a known magnet or with a U, 83 quadrupole couplings lay typically 10% from the measured ones, but small ones can be far off, and in four salts with nearly degenerate d orbitals Fe's Mössbauer splittings were mostly 1.6 to 3 times too large."}, "notes": ["The gradients are for atoms at rest. Vzz is the tensor's principal value of largest size. A coupling is the size of eQVzz/h, for the isotope's tabulated quadrupole moment Q (Stone, IAEA, INDC(NDS)-0833, 2021). A site's number counts its element's sites in the structure's order.", "The gradients are those of the magnetic state, whose order, uneven filling of the orbitals or slight distortion can give a site a gradient or an asymmetry that the structure's symmetry forbids. Where it makes a site's atoms differ, the largest is given. An NQR line leaves out the hyperfine field of that order, which would split it.", "The remaining notes are on the crystal's structure and ground state.", "In our tests on five chlorides and bromides, the gap in r²SCAN with a U was up to 1.5 eV too narrow. We have tested no fluoride, whose gap may be several eV too narrow.", "r²SCAN+U can choose the wrong magnetic order, or give one to a crystal that really has none.", "With a U, an order of the d orbitals can distort a crystal far more than it really does."], "caution": "The crystal's structure or ground state is in some doubt; see the notes after the results.", "values": {"sites": {"Rb": {"Vzz_1e21_V_per_m2": -0.58, "asymmetry": 0.63, "isotope": "87Rb", "quadrupole_coupling_size_MHz": 1.86, "highest_NQR_line_MHz": 0.992}, "Cu": {"Vzz_1e21_V_per_m2": 34.0, "asymmetry": 0.23, "Vzz_axis": "along a (towards a neighbouring F)", "isotope": "63Cu", "quadrupole_coupling_size_MHz": 181, "highest_NQR_line_MHz": 91.2}, "Zn": {"Vzz_1e21_V_per_m2": -2.03, "asymmetry": 0.03, "isotope": "67Zn", "quadrupole_coupling_size_MHz": 5.98, "highest_NQR_line_MHz": 1.79}, "F1": {"Vzz_1e21_V_per_m2": 11.0, "asymmetry": 0.0}, "F2": {"Vzz_1e21_V_per_m2": 9.62, "asymmetry": 0.03}, "F3": {"Vzz_1e21_V_per_m2": 15.3, "asymmetry": 0.01}, "F4": {"Vzz_1e21_V_per_m2": 10.6, "asymmetry": 0.0}, "F5": {"Vzz_1e21_V_per_m2": 9.65, "asymmetry": 0.01}}}, "structure": {"cell": {"a": 3.977, "b": 4.139, "c": 8.364}, "sites": [["Rb", "2q", 0, 0, 0.2516], ["Cu", "1f", 0.5, 0.5, 0], ["Zn", "1h", 0.5, 0.5, 0.5], ["F", "1b", 0.5, 0, 0], ["F", "1d", 0.5, 0, 0.5], ["F", "1e", 0, 0.5, 0], ["F", "1g", 0, 0.5, 0.5], ["F", "2t", 0.5, 0.5, 0.2526]], "relaxed_in": "r²SCAN+U (U = 3 eV on Cu)", "starting_structure": "a calculated one, made by putting other elements into a structure from the Materials Project or the Crystallography Open Database and relaxing it with the learned potential PET-OMat"}, "ground_state": {"method": "r²SCAN+U", "program": "dft", "energy_above_hull_meV_per_atom": 26, "magnetic_order": "antiferromagnetic"}, "notes_on_the_results": {"notes": ["By Löwdin's projections, Cu's d orbitals hold 9.13 electrons, and dxy + dx²−y² − (dxz + dyz)/2 − dz² is +0.81, with z along the axis of Vzz. These counts move charge from anions to cations, so they compare only between sites with like neighbours, and to about 0.03 electron. A positive imbalance makes Vzz more positive, but uneven p orbitals, which aren't counted, often outweigh it.", "The remaining notes are on the crystal's structure and ground state.", "The crystal's relaxation began in space group P4/mmm with 10 atoms in the primitive cell, and didn't keep that symmetry.", "The electrons with a U may settle in several states, and this is the lowest that a search found in this cell."]}, "run_times": {"this_property": ["r²SCAN+U single point with electric field gradients (20 atoms, 147 k-points, spin-polarised): 28 s on 16 vCPUs (Intel Xeon).", "r²SCAN+U single point (20 atoms, 147 k-points, spin-polarised): 26 s on 16 vCPUs (Intel Xeon).", "Together these used 14 vCPU-minutes."]}}